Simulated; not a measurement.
{"formula": "GeS", "space_group": "P4/nmm", "property": "surface energy and band edges", "of": {"face": "(1 0 0)", "termination": "GeS, with GeS at 1.92 Å beneath it as cut"}, "method": {"name": "r²SCAN+rVV10 on a slab, with HSE06 for the band edges that are marked so", "program": "dft", "known_error": "In our tests on ten faces, ionisation energies were on average 0.4 eV off in HSE06 and 0.8 in r²SCAN, and up to 1.1 and 1.7 too low (MgO), and seven faces' affinities 0.3 and 0.4 eV off on average, and up to 0.9 and 1.2; the surface energy is untested."}, "notes": ["Layers, chains or molecules can stay where the learned potential left them, with forces under the limit, so the outer atoms' moves are unsure.", "The cut breaks 18.6 Ge–S (2.71 Å) bonds per nm², for the two new faces together.", "The slab is bare and stoichiometric. A learned potential (PET-OMat) chose its cut and starting positions, from which r²SCAN+rVV10 relaxed it, with its middle held. A reconstruction may have been missed."], "caution": "Some of these results are doubtful; see the notes after them.", "values": {"surface_energy_J_per_m2": null, "ionisation_energy_eV": 4.92, "electron_affinity_eV": 4.07, "ionisation_energy_hse06_eV": 5.01, "electron_affinity_hse06_eV": 3.85, "gap_at_face_eV": 0.85, "tensile_surface_stress_averaged_over_directions_N_per_m": 1.5, "outer_atoms_move_out_from_slab_middle_A": {"Ge": 0.15, "S": -0.28}}, "measured": ["Measured on GeS (Pnma): electron affinity 4.11 eV (photoemission ionisation energy minus band gap).", "Measured on GeS (orthorhombic (GeS-type, Pnma)): ionisation energy 5.7 eV (photoemission).", "Measured on GeS (orthorhombic layered, Pnma): ionisation energy 5.74 eV (XPS)."], "structure": {"origin_choice": 2, "cell": {"a": 3.836, "c": 5.617}, "sites": [["Ge", "2c", 0.25, 0.25, 0.2139], ["S", "2c", 0.25, 0.25, 0.7858]], "relaxed_in": "r²SCAN+rVV10", "starting_structure": "a guess, made by putting other elements into another crystal's structure, and relaxing or resizing it with learned potentials", "slab": {"atoms": 24, "thickness_A": 23.0, "surface_cell": {"a": 3.84, "b": 5.62, "gamma": 90.0}}}, "ground_state": {"method": "r²SCAN+rVV10", "program": "dft", "energy_above_hull_meV_per_atom": 110, "magnetic_order": "none"}, "notes_on_the_results": {"notes": ["Relaxed in a learned potential, the crystal would itself distort in this face's cell. That may have lowered the surface energy by up to 0.06 J/m², so it isn't given as a value. The slab's free planes may have distorted too, so its other values are less sure.", "Relaxing moves Ge atoms by up to 1.6 Å, so the values are of a face that has rearranged, and may no longer end as it was cut.", "The surface energy isn't converged with thickness: a thinner slab gives 0.38 J/m².", "The surface stress isn't converged with thickness: a thinner slab gives 1.1 N/m.", "Another cut of this face, which the learned potential puts about as low or lower, wasn't calculated to the end or failed a check.", "The remaining notes are on the crystal's structure and ground state.", "Another structure of this formula, a measured one (COD 2107064) in space group Pnma, lies 90 meV per atom below the crystal.", "At its size, the gap in r²SCAN+rVV10 is typically 20 to 40% too narrow, by our tests, and can be under half the real one."]}, "run_times": {"this_property": ["The learned potential PET-OMat, first guess at the structure, which DFT may not use (4 atoms): 15 s on 4 vCPUs (AMD EPYC).", "The learned potential PET-OMat, screening and relaxations of candidate slabs, 4 runs (at most 128 atoms): from 26 s (1 face) to 94 s (12 faces) on 16 vCPUs (AMD EPYC), summing to 3.0 min.", "r²SCAN+rVV10 relaxation in a fixed cell, 12 runs (cell with vacuum): from 12 s (16 atoms, 24 k-points, 6 steps) to 45 s (48 atoms, 12 k-points, 7 steps) on 16 vCPUs (AMD EPYC), summing to 5.7 min.", "r²SCAN+rVV10 single point, 14 runs (cell with vacuum): from 9 s (16 atoms, 40 k-points) to 32 s (48 atoms, 20 k-points) on 16 vCPUs (AMD EPYC), summing to 3.8 min.", "r²SCAN+rVV10 single point, 8 runs: from 6 s (4 atoms, 360 k-points) to 30 s (32 atoms, 9 k-points, cell with vacuum) on 4 vCPUs (AMD EPYC), summing to 1.7 min.", "r²SCAN+rVV10 single point with band energies, 6 runs (cell with vacuum): from 17 s (24 atoms, 40 k-points, bands at 33 k-points) to 96 s (48 atoms, 20 k-points, bands at 22 k-points) on 16 vCPUs, summing to 4.2 min.", "r²SCAN+rVV10 single point with band energies, 2 runs (4 atoms, bands at 1 k-point): 5 s (245 k-points) and 5 s (216 k-points) on 4 vCPUs (AMD EPYC).", "HSE06 single point with band energies (4 atoms, 245 k-points, bands at 5 k-points): 11 s on 16 vCPUs (AMD EPYC).", "HSE06 single point, 6 runs (cell with vacuum): from 29 s (16 atoms, 15 k-points) to 84 s (28 atoms, 10 k-points) on 16 vCPUs (AMD EPYC), summing to 5.3 min.", "Together these used 6.1 vCPU-hours.", "These runs were for 6 cuts of its faces together."]}}